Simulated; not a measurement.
{"series": "A molecule breaks one of a surface atom's bonds (the etchant: HF; the surface: β-Si₃N₄(0001) with 6.0 NH₂ and 6.0 NH per nm²; the site: 1; the bond: to Br; the atom's end groups: Br; the atom's bonds to the solid: 3)", "what_changes": "the proton's relay", "about": "These values are gathered from the members' own records, and the series may have further members that aren't given here. A pair of members is compared in the methods that have both. The methods disagree on it if two put it in opposite orders, each by more than any stated margin, and it's otherwise too close to tell if one is within that margin. Signs are counted likewise. A percentage is null where the mean size is within the margin. Agreement between methods doesn't show that they're right.", "quantities": [{"quantity": "the barrier from the lowest earlier minimum on the surface to the saddle, in eV", "methods_and_checks": [{"for": ["H₂O"], "about": "Plane-wave PAW DFT on slabs in VASP 6.6.1, with no zero-point terms. A learned potential proposed the structures, r²SCAN+rVV10 converged them, and any other method is a single point on those. Where 17 saddles from the same search were set against experiments, mostly for small molecules on silicon and metals, r²SCAN+rVV10's energy from the gas was off by 0.38 eV on average (70% of their mean size), and too low in 16. Against seven measured activation energies of eliminations from silanes, halodisilanes and germanes in the gas, r²SCAN+rVV10 with zero-point terms was off by 0.18 eV on average (8%), and missed our mark on the changes between like reactions (0.28 eV off, or about 100% of their mean size). On those molecules ωB97M-V (7%) and CCSD(T) (5%) met our marks. The highest step of one atom's removal didn't predict the measured activation energies of eight whole etches of Si and SiO₂, and missed our mark. Three of those, all by halogens or their atoms, had a stage for which no path to a stable product was found, and the other five were off by 0.8 eV on average (about 80%). These checks, and any counts of repeated searches, are from calculations in our DFT code, another code. The quickest 26 of 28 steps that were searched afresh in both codes had the same sort of outcome, though in one a search found only a part of the path. Their r²SCAN+rVV10 barriers and other energies differed by a mean 0.018 eV (under 2%), and by at most 0.05 eV but for two reaction energies (0.13 and 0.28 eV), whose searches probably found different products. The other 2 weren't compared. RPBE has no dispersion term, so can put a state that dispersion binds, as it does a large adsorbed molecule, far too high. The methods' agreement is therefore also counted without it."}, {"for": ["none"], "about": "Plane-wave PAW DFT on slabs in VASP 6.6.1, with no zero-point terms. A learned potential proposed the structures, r²SCAN+rVV10 converged them, and any other method is a single point on those. Where 17 saddles from the same search were set against experiments, mostly for small molecules on silicon and metals, r²SCAN+rVV10's energy from the gas was off by 0.38 eV on average (70% of their mean size), and too low in 16. Against seven measured activation energies of eliminations from silanes, halodisilanes and germanes in the gas, r²SCAN+rVV10 with zero-point terms was off by 0.18 eV on average (8%), and missed our mark on the changes between like reactions (0.28 eV off, or about 100% of their mean size). On those molecules ωB97M-V (7%) and CCSD(T) (5%) met our marks. The highest step of one atom's removal didn't predict the measured activation energies of eight whole etches of Si and SiO₂, and missed our mark. Three of those, all by halogens or their atoms, had a stage for which no path to a stable product was found, and the other five were off by 0.8 eV on average (about 80%). These checks, and any counts of repeated searches, are from calculations in our DFT code, another code. The quickest 26 of 28 steps that were searched afresh in both codes had the same sort of outcome, though in one a search found only a part of the path. Their r²SCAN+rVV10 barriers and other energies differed by a mean 0.018 eV (under 2%), and by at most 0.05 eV but for two reaction energies (0.13 and 0.28 eV), whose searches probably found different products. The other 2 weren't compared. RPBE has no dispersion term, so can put a state that dispersion binds, as it does a large adsorbed molecule, far too high. The methods' agreement is therefore also counted without it. A value “on a cluster” is a hybrid's on the slab, corrected to the named method on a cluster that is cut from it, and so isn't independent of that hybrid's."}], "members": [{"member": "H₂O", "note": "Its own record lists a doubt. In its adsorbed complex a proton is shared or has passed to a base. A proton is held on the way by the surface's own N, so the surface helps this path as a base or a relay would. The relay gives its proton to a neighbouring NH₂, and the F displaces the Br as an ion. HBr forms only afterwards, uphill from that ion pair. ", "r²SCAN+rVV10": 1.45, "HSE06-D3(BJ)": 1.52, "rev-vdW-DF2": 1.41, "RPBE": 1.65}, {"member": "none", "note": "Its own record lists a doubt.", "r²SCAN+rVV10": 1.56, "CCSD(T) on a cluster": 1.89, "HSE06-D3(BJ)": 1.68, "rev-vdW-DF2": 1.49, "RPBE": 1.34, "ωB97M-V on a cluster": 1.72}], "agreement": {"margin": 0.03, "all methods but RPBE and CCSD(T) on a cluster and ωB97M-V on a cluster": {"on_each_member's_sign": {"agree": 2, "disagree": 0}, "on_each_pair's_order": {"agree": 1, "disagree": 0}}, "all methods": {"on_each_member's_sign": {"agree": 2, "disagree": 0}, "on_each_pair's_order": {"agree": 0, "disagree": 1}}, "HSE06-D3(BJ) against r²SCAN+rVV10": {"on_each_member's_sign": {"agree": 2, "disagree": 0}, "on_each_pair's_order": {"agree": 1, "disagree": 0}, "mean_difference": 0.095, "mean_absolute_difference_as_percent_of_the_mean_size": 6.3, "mean_absolute_difference_in_changes_between_members_as_percent_of_their_mean_size": 45.5}, "rev-vdW-DF2 against r²SCAN+rVV10": {"on_each_member's_sign": {"agree": 2, "disagree": 0}, "on_each_pair's_order": {"agree": 1, "disagree": 0}, "mean_difference": -0.055, "mean_absolute_difference_as_percent_of_the_mean_size": 3.7, "mean_absolute_difference_in_changes_between_members_as_percent_of_their_mean_size": 27.3}, "RPBE against r²SCAN+rVV10": {"on_each_member's_sign": {"agree": 2, "disagree": 0}, "on_each_pair's_order": {"agree": 0, "disagree": 1}, "mean_difference": -0.01, "mean_absolute_difference_as_percent_of_the_mean_size": 14.0, "mean_absolute_difference_in_changes_between_members_as_percent_of_their_mean_size": 381.8}}}, {"quantity": "the saddle's energy from the gas, in eV", "methods_and_checks": [{"for": ["H₂O"], "about": "Plane-wave PAW DFT on slabs in VASP 6.6.1, with no zero-point terms. A learned potential proposed the structures, r²SCAN+rVV10 converged them, and any other method is a single point on those. Where 17 saddles from the same search were set against experiments, mostly for small molecules on silicon and metals, r²SCAN+rVV10's energy from the gas was off by 0.38 eV on average (70% of their mean size), and too low in 16. Against seven measured activation energies of eliminations from silanes, halodisilanes and germanes in the gas, r²SCAN+rVV10 with zero-point terms was off by 0.18 eV on average (8%), and missed our mark on the changes between like reactions (0.28 eV off, or about 100% of their mean size). On those molecules ωB97M-V (7%) and CCSD(T) (5%) met our marks. The highest step of one atom's removal didn't predict the measured activation energies of eight whole etches of Si and SiO₂, and missed our mark. Three of those, all by halogens or their atoms, had a stage for which no path to a stable product was found, and the other five were off by 0.8 eV on average (about 80%). These checks, and any counts of repeated searches, are from calculations in our DFT code, another code. The quickest 26 of 28 steps that were searched afresh in both codes had the same sort of outcome, though in one a search found only a part of the path. Their r²SCAN+rVV10 barriers and other energies differed by a mean 0.018 eV (under 2%), and by at most 0.05 eV but for two reaction energies (0.13 and 0.28 eV), whose searches probably found different products. The other 2 weren't compared. RPBE has no dispersion term, so can put a state that dispersion binds, as it does a large adsorbed molecule, far too high. The methods' agreement is therefore also counted without it."}, {"for": ["none"], "about": "Plane-wave PAW DFT on slabs in VASP 6.6.1, with no zero-point terms. A learned potential proposed the structures, r²SCAN+rVV10 converged them, and any other method is a single point on those. Where 17 saddles from the same search were set against experiments, mostly for small molecules on silicon and metals, r²SCAN+rVV10's energy from the gas was off by 0.38 eV on average (70% of their mean size), and too low in 16. Against seven measured activation energies of eliminations from silanes, halodisilanes and germanes in the gas, r²SCAN+rVV10 with zero-point terms was off by 0.18 eV on average (8%), and missed our mark on the changes between like reactions (0.28 eV off, or about 100% of their mean size). On those molecules ωB97M-V (7%) and CCSD(T) (5%) met our marks. The highest step of one atom's removal didn't predict the measured activation energies of eight whole etches of Si and SiO₂, and missed our mark. Three of those, all by halogens or their atoms, had a stage for which no path to a stable product was found, and the other five were off by 0.8 eV on average (about 80%). These checks, and any counts of repeated searches, are from calculations in our DFT code, another code. The quickest 26 of 28 steps that were searched afresh in both codes had the same sort of outcome, though in one a search found only a part of the path. Their r²SCAN+rVV10 barriers and other energies differed by a mean 0.018 eV (under 2%), and by at most 0.05 eV but for two reaction energies (0.13 and 0.28 eV), whose searches probably found different products. The other 2 weren't compared. RPBE has no dispersion term, so can put a state that dispersion binds, as it does a large adsorbed molecule, far too high. The methods' agreement is therefore also counted without it. A value “on a cluster” is a hybrid's on the slab, corrected to the named method on a cluster that is cut from it, and so isn't independent of that hybrid's."}], "members": [{"member": "H₂O", "note": "Its own record lists a doubt. In its adsorbed complex a proton is shared or has passed to a base. A proton is held on the way by the surface's own N, so the surface helps this path as a base or a relay would. The relay gives its proton to a neighbouring NH₂, and the F displaces the Br as an ion. HBr forms only afterwards, uphill from that ion pair. ", "r²SCAN+rVV10": -0.03, "HSE06-D3(BJ)": 0.18, "rev-vdW-DF2": 0.01, "RPBE": 0.9}, {"member": "none", "note": "Its own record lists a doubt.", "r²SCAN+rVV10": 0.74, "CCSD(T) on a cluster": 1.14, "HSE06-D3(BJ)": 0.92, "rev-vdW-DF2": 0.72, "RPBE": 0.87, "ωB97M-V on a cluster": 0.95}], "agreement": {"margin": 0.03, "all methods but RPBE and CCSD(T) on a cluster and ωB97M-V on a cluster": {"on_each_member's_sign": {"agree": 1, "disagree": 0, "too_close_to_tell": 1}, "on_each_pair's_order": {"agree": 1, "disagree": 0}}, "all methods": {"on_each_member's_sign": {"agree": 1, "disagree": 0, "too_close_to_tell": 1}, "on_each_pair's_order": {"agree": 0, "disagree": 0, "too_close_to_tell": 1}}, "HSE06-D3(BJ) against r²SCAN+rVV10": {"on_each_member's_sign": {"agree": 1, "disagree": 0, "too_close_to_tell": 1}, "on_each_pair's_order": {"agree": 1, "disagree": 0}, "mean_difference": 0.195, "mean_absolute_difference_as_percent_of_the_mean_size": 50.6, "mean_absolute_difference_in_changes_between_members_as_percent_of_their_mean_size": 3.9}, "rev-vdW-DF2 against r²SCAN+rVV10": {"on_each_member's_sign": {"agree": 1, "disagree": 0, "too_close_to_tell": 1}, "on_each_pair's_order": {"agree": 1, "disagree": 0}, "mean_difference": 0.01, "mean_absolute_difference_as_percent_of_the_mean_size": 7.8, "mean_absolute_difference_in_changes_between_members_as_percent_of_their_mean_size": 7.8}, "RPBE against r²SCAN+rVV10": {"on_each_member's_sign": {"agree": 1, "disagree": 0, "too_close_to_tell": 1}, "on_each_pair's_order": {"agree": 0, "disagree": 0, "too_close_to_tell": 1}, "mean_difference": 0.53, "mean_absolute_difference_as_percent_of_the_mean_size": 137.7, "mean_absolute_difference_in_changes_between_members_as_percent_of_their_mean_size": 103.9}}}, {"quantity": "the adsorption energy, in eV", "methods_and_checks": [{"for": ["H₂O"], "about": "Plane-wave PAW DFT on slabs in VASP 6.6.1, with no zero-point terms. A learned potential proposed the structures, r²SCAN+rVV10 converged them, and any other method is a single point on those. Where 17 saddles from the same search were set against experiments, mostly for small molecules on silicon and metals, r²SCAN+rVV10's energy from the gas was off by 0.38 eV on average (70% of their mean size), and too low in 16. Against seven measured activation energies of eliminations from silanes, halodisilanes and germanes in the gas, r²SCAN+rVV10 with zero-point terms was off by 0.18 eV on average (8%), and missed our mark on the changes between like reactions (0.28 eV off, or about 100% of their mean size). On those molecules ωB97M-V (7%) and CCSD(T) (5%) met our marks. The highest step of one atom's removal didn't predict the measured activation energies of eight whole etches of Si and SiO₂, and missed our mark. Three of those, all by halogens or their atoms, had a stage for which no path to a stable product was found, and the other five were off by 0.8 eV on average (about 80%). These checks, and any counts of repeated searches, are from calculations in our DFT code, another code. The quickest 26 of 28 steps that were searched afresh in both codes had the same sort of outcome, though in one a search found only a part of the path. Their r²SCAN+rVV10 barriers and other energies differed by a mean 0.018 eV (under 2%), and by at most 0.05 eV but for two reaction energies (0.13 and 0.28 eV), whose searches probably found different products. The other 2 weren't compared. RPBE has no dispersion term, so can put a state that dispersion binds, as it does a large adsorbed molecule, far too high. The methods' agreement is therefore also counted without it."}, {"for": ["none"], "about": "Plane-wave PAW DFT on slabs in VASP 6.6.1, with no zero-point terms. A learned potential proposed the structures, r²SCAN+rVV10 converged them, and any other method is a single point on those. Where 17 saddles from the same search were set against experiments, mostly for small molecules on silicon and metals, r²SCAN+rVV10's energy from the gas was off by 0.38 eV on average (70% of their mean size), and too low in 16. Against seven measured activation energies of eliminations from silanes, halodisilanes and germanes in the gas, r²SCAN+rVV10 with zero-point terms was off by 0.18 eV on average (8%), and missed our mark on the changes between like reactions (0.28 eV off, or about 100% of their mean size). On those molecules ωB97M-V (7%) and CCSD(T) (5%) met our marks. The highest step of one atom's removal didn't predict the measured activation energies of eight whole etches of Si and SiO₂, and missed our mark. Three of those, all by halogens or their atoms, had a stage for which no path to a stable product was found, and the other five were off by 0.8 eV on average (about 80%). These checks, and any counts of repeated searches, are from calculations in our DFT code, another code. The quickest 26 of 28 steps that were searched afresh in both codes had the same sort of outcome, though in one a search found only a part of the path. Their r²SCAN+rVV10 barriers and other energies differed by a mean 0.018 eV (under 2%), and by at most 0.05 eV but for two reaction energies (0.13 and 0.28 eV), whose searches probably found different products. The other 2 weren't compared. RPBE has no dispersion term, so can put a state that dispersion binds, as it does a large adsorbed molecule, far too high. The methods' agreement is therefore also counted without it. A value “on a cluster” is a hybrid's on the slab, corrected to the named method on a cluster that is cut from it, and so isn't independent of that hybrid's."}], "members": [{"member": "H₂O", "note": "Its own record lists a doubt. In its adsorbed complex a proton is shared or has passed to a base.", "r²SCAN+rVV10": -1.48, "HSE06-D3(BJ)": -1.34, "rev-vdW-DF2": -1.41, "RPBE": -0.75}, {"member": "none", "note": "Its own record lists a doubt.", "r²SCAN+rVV10": -0.82, "CCSD(T) on a cluster": -0.75, "HSE06-D3(BJ)": -0.76, "rev-vdW-DF2": -0.77, "RPBE": -0.47, "ωB97M-V on a cluster": -0.77}], "agreement": {"margin": 0.03, "all methods but RPBE and CCSD(T) on a cluster and ωB97M-V on a cluster": {"on_each_member's_sign": {"agree": 2, "disagree": 0}, "on_each_pair's_order": {"agree": 1, "disagree": 0}}, "all methods": {"on_each_member's_sign": {"agree": 2, "disagree": 0}, "on_each_pair's_order": {"agree": 1, "disagree": 0}}, "HSE06-D3(BJ) against r²SCAN+rVV10": {"on_each_member's_sign": {"agree": 2, "disagree": 0}, "on_each_pair's_order": {"agree": 1, "disagree": 0}, "mean_difference": 0.1, "mean_absolute_difference_as_percent_of_the_mean_size": 8.7, "mean_absolute_difference_in_changes_between_members_as_percent_of_their_mean_size": 12.1}, "rev-vdW-DF2 against r²SCAN+rVV10": {"on_each_member's_sign": {"agree": 2, "disagree": 0}, "on_each_pair's_order": {"agree": 1, "disagree": 0}, "mean_difference": 0.06, "mean_absolute_difference_as_percent_of_the_mean_size": 5.2, "mean_absolute_difference_in_changes_between_members_as_percent_of_their_mean_size": 3.0}, "RPBE against r²SCAN+rVV10": {"on_each_member's_sign": {"agree": 2, "disagree": 0}, "on_each_pair's_order": {"agree": 1, "disagree": 0}, "mean_difference": 0.54, "mean_absolute_difference_as_percent_of_the_mean_size": 47.0, "mean_absolute_difference_in_changes_between_members_as_percent_of_their_mean_size": 57.6}}}, {"quantity": "the reaction energy, in eV", "methods_and_checks": [{"for": ["H₂O"], "about": "Plane-wave PAW DFT on slabs in VASP 6.6.1, with no zero-point terms. A learned potential proposed the structures, r²SCAN+rVV10 converged them, and any other method is a single point on those. Where 17 saddles from the same search were set against experiments, mostly for small molecules on silicon and metals, r²SCAN+rVV10's energy from the gas was off by 0.38 eV on average (70% of their mean size), and too low in 16. Against seven measured activation energies of eliminations from silanes, halodisilanes and germanes in the gas, r²SCAN+rVV10 with zero-point terms was off by 0.18 eV on average (8%), and missed our mark on the changes between like reactions (0.28 eV off, or about 100% of their mean size). On those molecules ωB97M-V (7%) and CCSD(T) (5%) met our marks. The highest step of one atom's removal didn't predict the measured activation energies of eight whole etches of Si and SiO₂, and missed our mark. Three of those, all by halogens or their atoms, had a stage for which no path to a stable product was found, and the other five were off by 0.8 eV on average (about 80%). These checks, and any counts of repeated searches, are from calculations in our DFT code, another code. The quickest 26 of 28 steps that were searched afresh in both codes had the same sort of outcome, though in one a search found only a part of the path. Their r²SCAN+rVV10 barriers and other energies differed by a mean 0.018 eV (under 2%), and by at most 0.05 eV but for two reaction energies (0.13 and 0.28 eV), whose searches probably found different products. The other 2 weren't compared. RPBE has no dispersion term, so can put a state that dispersion binds, as it does a large adsorbed molecule, far too high. The methods' agreement is therefore also counted without it. A relay comes back unchanged, so it can't change this energy. Any differences here only show which forms of the surface and the product each case's search found."}, {"for": ["none"], "about": "Plane-wave PAW DFT on slabs in VASP 6.6.1, with no zero-point terms. A learned potential proposed the structures, r²SCAN+rVV10 converged them, and any other method is a single point on those. Where 17 saddles from the same search were set against experiments, mostly for small molecules on silicon and metals, r²SCAN+rVV10's energy from the gas was off by 0.38 eV on average (70% of their mean size), and too low in 16. Against seven measured activation energies of eliminations from silanes, halodisilanes and germanes in the gas, r²SCAN+rVV10 with zero-point terms was off by 0.18 eV on average (8%), and missed our mark on the changes between like reactions (0.28 eV off, or about 100% of their mean size). On those molecules ωB97M-V (7%) and CCSD(T) (5%) met our marks. The highest step of one atom's removal didn't predict the measured activation energies of eight whole etches of Si and SiO₂, and missed our mark. Three of those, all by halogens or their atoms, had a stage for which no path to a stable product was found, and the other five were off by 0.8 eV on average (about 80%). These checks, and any counts of repeated searches, are from calculations in our DFT code, another code. The quickest 26 of 28 steps that were searched afresh in both codes had the same sort of outcome, though in one a search found only a part of the path. Their r²SCAN+rVV10 barriers and other energies differed by a mean 0.018 eV (under 2%), and by at most 0.05 eV but for two reaction energies (0.13 and 0.28 eV), whose searches probably found different products. The other 2 weren't compared. RPBE has no dispersion term, so can put a state that dispersion binds, as it does a large adsorbed molecule, far too high. The methods' agreement is therefore also counted without it. A value “on a cluster” is a hybrid's on the slab, corrected to the named method on a cluster that is cut from it, and so isn't independent of that hybrid's. A relay comes back unchanged, so it can't change this energy. Any differences here only show which forms of the surface and the product each case's search found."}], "members": [{"member": "H₂O", "note": "Its own record lists a doubt. In its adsorbed complex a proton is shared or has passed to a base.", "r²SCAN+rVV10": -0.6, "HSE06-D3(BJ)": -0.37, "rev-vdW-DF2": -0.49, "RPBE": -0.73}, {"member": "none", "note": "Its own record lists a doubt.", "r²SCAN+rVV10": -0.62, "CCSD(T) on a cluster": -0.52, "HSE06-D3(BJ)": -0.39, "rev-vdW-DF2": -0.52, "RPBE": -0.74, "ωB97M-V on a cluster": -0.49}], "agreement": {"margin": 0.03, "all methods but RPBE and CCSD(T) on a cluster and ωB97M-V on a cluster": {"on_each_member's_sign": {"agree": 2, "disagree": 0}, "on_each_pair's_order": {"agree": 0, "disagree": 0, "too_close_to_tell": 1}}, "all methods": {"on_each_member's_sign": {"agree": 2, "disagree": 0}, "on_each_pair's_order": {"agree": 0, "disagree": 0, "too_close_to_tell": 1}}, "HSE06-D3(BJ) against r²SCAN+rVV10": {"on_each_member's_sign": {"agree": 2, "disagree": 0}, "on_each_pair's_order": {"agree": 0, "disagree": 0, "too_close_to_tell": 1}, "mean_difference": 0.23, "mean_absolute_difference_as_percent_of_the_mean_size": 37.7, "mean_absolute_difference_in_changes_between_members_as_percent_of_their_mean_size": null}, "rev-vdW-DF2 against r²SCAN+rVV10": {"on_each_member's_sign": {"agree": 2, "disagree": 0}, "on_each_pair's_order": {"agree": 0, "disagree": 0, "too_close_to_tell": 1}, "mean_difference": 0.105, "mean_absolute_difference_as_percent_of_the_mean_size": 17.2, "mean_absolute_difference_in_changes_between_members_as_percent_of_their_mean_size": null}, "RPBE against r²SCAN+rVV10": {"on_each_member's_sign": {"agree": 2, "disagree": 0}, "on_each_pair's_order": {"agree": 0, "disagree": 0, "too_close_to_tell": 1}, "mean_difference": -0.125, "mean_absolute_difference_as_percent_of_the_mean_size": 20.5, "mean_absolute_difference_in_changes_between_members_as_percent_of_their_mean_size": null}}}]}